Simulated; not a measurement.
{"formula": "C28H26CuN4O10", "space_group": "P-1", "property": "magnetic ground state among collinear orders", "method": {"name": "r²SCAN+rVV10", "program": "dft", "known_error": "On insulators without a U in our tests, it told rightly whether a magnet has a net moment or is an antiferromagnet in 124 of 135, missed measured ordered moments by 0.4 μB on average, and gave an order to 9 of 22 that really have none. Its competing phases and elements may have used any of our builds. Put on one zero, their energies agreed within 0.13 meV per atom in nine of ten, but about one magnetic run in fifty ended in another state."}, "notes": ["The moments are spins alone, and a site's is that within a sphere whose radius is about 0.4 of its atom's shortest bond.", "A label such as N1 counts that element's sites, in the structure's order.", "r²SCAN binds monovalent Cu in oxides too weakly against divalent Cu and the metal, by about 0.1 eV for each Cu atom in our test against measurement. So it makes Cu₂O unstable against CuO and Cu, though the real one is stable.", "Without a U, the gap in r²SCAN+rVV10 of a compound with moments on an open d shell can be several times too narrow."], "caution": "Some of these results are doubtful; see the notes after them.", "structure": {"cell": {"a": 7.778, "b": 9.39, "c": 9.803, "alpha": 75.39, "beta": 74.12, "gamma": 86.97}, "sites": [["N", "2i", -0.0002, 0.9147, 0.2057], ["N", "2i", 0.3223, 0.8651, 0.5682], ["H", "2i", -0.0154, 0.5153, 0.1848], ["H", "2i", 0.004, 0.7496, 0.6059], ["H", "2i", 0.1901, 0.6453, 0.2715], ["H", "2i", 0.2573, 0.2905, 0.4808], ["H", "2i", 0.2521, 0.18, 0.74], ["H", "2i", 0.2521, 0.9994, 0.169], ["H", "2i", 0.225, 0.803, 0.6493], ["H", "2i", 0.2465, 0.8365, 0.9013], ["H", "2i", 0.3334, 0.4759, 0.7424], ["H", "2i", 0.3936, 0.9586, 0.847], ["H", "2i", 0.4038, 0.2198, 0.0602], ["H", "2i", 0.4228, 0.9044, 0.5988], ["H", "2i", 0.3941, 0.6523, 0.85], ["Cu", "1a", 0, 0, 0], ["C", "2i", 0.0047, 0.7965, 0.4929], ["C", "2i", 0.0509, 0.2688, 0.0855], ["C", "2i", 0.121, 0.4797, 0.1776], ["C", "2i", 0.1401, 0.1653, 0.699], ["C", "2i", 0.1416, 0.2269, 0.5545], ["C", "2i", 0.1415, 0.9365, 0.2505], ["C", "2i", 0.1495, 0.8803, 0.3939], ["C", "2i", 0.1806, 0.3578, 0.1202], ["C", "2i", 0.2338, 0.5514, 0.2264], ["C", "2i", 0.3113, 0.9186, 0.432], ["C", "2i", 0.3562, 0.3115, 0.108], ["C", "2i", 0.4079, 0.5007, 0.2196], ["C", "2i", 0.4689, 0.3822, 0.1587], ["C", "2i", 0.4702, 0.4303, 0.724], ["O", "2i", 0.1164, 0.1866, -0.0001], ["O", "2i", 0.112, 0.723, 0.8518], ["O", "2i", 0.2995, 0.9114, 0.9322], ["O", "2i", 0.4278, 0.0026, 0.3374], ["O", "2i", 0.4895, 0.6675, 0.3392]], "relaxed_in": "r²SCAN+rVV10", "starting_structure": "a measured one from the Crystallography Open Database"}, "values": {"magnetic_order": "ferromagnetic", "kind_of_order_is_decided_in_this_method": false, "net_moment_μB_per_formula_unit": 1.0, "magnetisation_T": 0.017, "site_moments_μB": {"N1": 0.05, "Cu": 0.67, "O1": 0.05}}, "ground_state": {"method": "r²SCAN+rVV10", "program": "dft", "energy_above_hull_meV_per_atom": 201}, "notes_on_the_results": {"notes": ["The magnetic order is undecided, since the lowest states are too close to rank with confidence. One of them has opposed spins and no net moment, and the values are for another. The spins lie 7.8 Å or more apart and hardly couple, so they would be paramagnetic at all but the lowest temperatures.", "This is the lowest state found from nine collinear starts. With the full k-points, and relaxed only where that promised a gain, the best other state, in which the share of Cu–Cu pairs that are opposed is all at 7.78 Å, all at 9.39 Å and all at 9.80 Å, lies within 0.1 meV per Cu of it."]}}